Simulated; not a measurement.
{"formula": "K2BiNpO6", "space_group": "Fm-3m", "property": "effective masses", "method": {"name": "r²SCAN without spin–orbit coupling or phonons, as the bare bands' conductivity masses, averaged over each edge's carriers at 300 K", "program": "The DFT code and BoltzTraP2 26.3.1"}, "notes": ["The distance to the next band is the least at one k-point, among the states within 0.1 eV of the edge.", "Values are capped at 50 mₑ. A heavier mass is only rough, and the interpolation's noise can make it far too light.", "In reality an actinide's 5f bands are much changed by spin–orbit coupling and by correlation, which are left out, so the figures for any edge that is made of them are only a rough guide.", "The remaining notes are on the crystal's structure and ground state.", "Where empty 5f levels set the gap, that in r²SCAN can be far narrower than a hybrid functional's, and we haven't tested it against measurement.", "With spin–orbit coupling a gap in r²SCAN is usually too narrow, so it needn't be nearer the real one than the gap without."], "caution": "Some of these results are doubtful; see the notes after them.", "values": {"electron_mass_mₑ": "over 50", "electron_density_of_states_mass_mₑ": 50, "effective_density_of_conduction_states_at_300_K_per_cm3": 8.9e+21, "conduction_bottom_at": "Γ", "distance_to_the_next_conduction_band_eV": 0.83, "hole_mass_mₑ": 6.7, "hole_density_of_states_mass_mₑ": 8.5, "effective_density_of_valence_states_at_300_K_per_cm3": 6.2e+20, "valence_top_at": "Γ", "distance_to_the_next_valence_band_eV": 0.78}, "structure": {"cell": {"a": 8.655}, "sites": [["K", "8c", 0.25, 0.25, 0.25], ["Bi", "4a", 0, 0, 0], ["Np", "4b", 0.5, 0.5, 0.5], ["O", "24e", 0.2669, 0, 0]], "relaxed_in": "r²SCAN", "starting_structure": "a calculated one from the Alexandria database"}, "ground_state": {"method": "r²SCAN", "program": "dft", "energy_above_hull_meV_per_atom": 36, "magnetic_order": "none"}, "notes_on_the_results": {"notes": ["Electrons, whose edge lies at Γ: 2600 mₑ in all directions. Their density-of-states mass, with all bands and valleys, is 50.0 mₑ. At the edge's own wavevector, the next band lies 1.06 eV higher. Among the states within 0.1 eV of the edge, that vertical distance falls to about 0.83 eV.", "With spin–orbit coupling the conduction bottom is at X, so the electrons' masses may differ from these.", "The gap of these bands, 0.69 eV, is well under HSE06's with spin–orbit coupling, 1.58, so their edges may be other states than the real ones, or have other shapes."], "on_the_method": {"known_error": "We have no test on bands as narrow as its electrons' and holes', whose masses depend strongly on the functional, and whose real carriers often hop as small polarons."}}, "run_times": {"this_property": ["r²SCAN single point with band energies, 2 runs (10 atoms, 5×5×5 k-mesh): 7 s (bands at 20 k-points) and 16 s (bands at 103 k-points) on 4 vCPUs (Intel Xeon).", "r²SCAN single point with band energies, 2 runs (10 atoms, 5×5×5 k-mesh, bands at 320 k-points): 10 s each on 16 vCPUs (AMD EPYC).", "BoltzTraP2, band interpolation and Boltzmann transport (10 atoms, 2 bands, 103 irreducible k-points): 4 s on 4 vCPUs (AMD EPYC).", "Together these used 7.1 vCPU-minutes."]}}